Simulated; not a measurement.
{"formula": "LaRu2In2B", "space_group": "P4/mmm", "property": "plasma frequency and Fermi velocity", "method": {"name": "r²SCAN", "program": "The DFT code and BoltzTraP2 26.3.1", "known_error": "In our tests on 28 metals, its plasma frequencies missed the measured ones by 13% in the median and were mostly too high, most of all in the magnets Fe and FeSn, at 1.7 and 2.6 times the measured."}, "notes": ["BoltzTraP2 interpolated the bands from 1088 irreducible k-points. The sums over the Fermi surface are at 300 K, without spin–orbit coupling. The plasma frequency is Drude's, unscreened. All electrons are taken to have one mean free path λ, which isn't calculated. Correlations that make electrons heavier are left out."], "structure": {"cell": {"a": 4.307, "c": 6.056}, "sites": [["La", "1a", 0, 0, 0], ["Ru", "2e", 0, 0.5, 0.5], ["In", "2h", 0.5, 0.5, 0.2343], ["B", "1b", 0, 0, 0.5]], "relaxed_in": "r²SCAN", "starting_structure": "a calculated one from the Alexandria database"}, "values": {"plasma_frequency_eV": 2.63, "rms_fermi_velocity_1e5_m_per_s": 4.04, "resistivity_times_mean_free_path_1e-16_ohm_m2": 30.6, "lowest_plasma_frequency_eV": 2.43, "highest_plasma_frequency_eV": 3.0, "resistivity_times_mean_free_path_along_best_axis_1e-16_ohm_m2": 27.3, "resistivity_times_mean_free_path_along_worst_axis_1e-16_ohm_m2": 32.6}, "ground_state": {"method": "r²SCAN", "program": "dft", "energy_above_hull_meV_per_atom": 37, "magnetic_order": "none"}, "notes_on_the_results": {"notes": ["The plasma frequency is 2.43 eV in the ab plane and 3.00 along c, with a root mean square of 2.63. On their own k-mesh, these sums have 0.30 states per eV and atom at the Fermi level.", "The resistivity times λ is 32.6 × 10⁻¹⁶ Ω m² in the ab plane and 27.3 along c, with a harmonic mean of 30.6."]}, "run_times": {"this_property": ["r²SCAN single point with band energies, 2 runs (6 atoms, 392 k-points): 10 s (bands at 75 k-points) and 11 s (bands at 180 k-points) on 4 vCPUs (AMD EPYC).", "r²SCAN single point with band energies, 5 runs (6 atoms, 392 k-points): from 7 s (bands at 320 k-points) to 11 s (bands at 1,088 k-points) on 16 vCPUs (AMD EPYC), summing to 41 s.", "BoltzTraP2, band interpolation and Boltzmann transport, 4 runs (6 atoms): from 3 s (4 bands, 180 irreducible k-points) to 11 s (4 bands, 1,088 irreducible k-points) on 4 vCPUs (AMD EPYC), summing to 22 s.", "Together these used 14 vCPU-minutes."]}}